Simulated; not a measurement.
{"what": "The passage of one Ti atom through graphene with a six-atom hole (one ring) whose 6 rim atoms are replaced by O.", "series": ["Metals through graphene with a six-atom hole (one ring) whose 6 rim atoms are replaced by O (the metal changes)", "Ti through openings in graphene (the opening changes)"], "method": "Plane-wave PAW DFT in our DFT code, with a smooth cutoff about 540 eV, Gaussian smearing of 0.05 eV, a dipole correction and a search for lower electronic states at each minimum and top. Structures, and every value that names no other method, are from r²SCAN+rVV10 on a shifted 2×2 k-mesh, at its own lattice constant. The values of HSE06+rVV10, rev-vdW-DF2, RPBE are single points at those structures, and not their own minima or saddles. HSE06's rVV10 has our DFT code's own fitted damping. RPBE has no dispersion. Each value under energies includes the change that r²SCAN+rVV10 gave on a shifted 4×4 k-mesh. The periodic cell is neutral, with one guest, and the sheet free-standing, with no substrate, metal film or field. Energies are static, with no zero-point or thermal terms, and with collinear spin and no spin–orbit coupling.", "search": "The learned potential PET-MAD-S 1.6 proposed the structures: it dropped the atom on up to ten spots of each face (or of one, where they're alike) and put it at 16 random places in the sheet, all within 3.4 Å of the defect's middle, and relaxed 1 way through, of which 1 had its minima relaxed in DFT. The minima and tops given here were then relaxed in r²SCAN+rVV10, with every atom free and the cell fixed, the tops by a climbing elastic band. The atom was also dropped into the widest channel, and straight over the potential's best landing, in r²SCAN+rVV10 itself. The path is the lowest over all those hops, which may be joined through copies by symmetry. Hops that looked far lower than the highest weren't climbed. No path was tried on which the atom stays behind in place of one of the sheet's, so a lower route may exist.", "lab_check": "The barriers are unchecked, as we found no measured one for a metal's passage through a known opening. Against related measurements, mostly on supported sheets or bulk crystals, r²SCAN+rVV10 missed two of our marks. Taking a top under the free atom's energy plus 0.3 eV as passable, it gave 4 of 5 reported outcomes (3 of them inferred with DFT's help), but not the only one that was blocked, Au at bilayer silica. For K on graphene it gave a binding 46% (0.46 eV) stronger, and a height just over 7% lower, than those on graphite, against marks of 25% and 7%. It met our marks on 6 bond lengths in graphene's holes (1.2% off on average; 4 are EXAFS fits of N-doped carbon powders) and on adatoms' sites and magnetism (5 of 6 right, but not Co's site).", "known_errors": "The search can miss a lower path or minimum. A second one, with other random starts and twice the effort, moved 5 of 58 random cases' barriers by over 0.1 eV: one down by 0.4 eV (53%), and four up by 8 to 14%. Another learned potential led DFT to a barrier over 0.1 eV lower in 2 of 27 (by 4 to 5%), and to such a deeper minimum in 1 of 28 (by 7% of its binding). Cells about twice as large moved 10 barriers by 0.05 eV on average (1.5% of their mean, but 45% of the smallest), and their binding energies by up to 7%, though the cases that depend most on the k-mesh weren't among them. In 4 cases VASP, on the same structures, differed by up to 0.02 eV in the barrier (at most 8%) and up to 0.13 eV in the binding energy (29% of that one).", "definitions": "A minimum counts if the guest has pulled none of the sheet's atoms from its place and lies within 4.2 Å of the defect's axis, or else only where no other was found. A landing is the lowest such one that an atom dropped from that side relaxed into, which can lie within the sheet, or at which the proposed paths stopped at over 0.5 Å from the middle on that side, if the way from there has the same top. A barrier is the path's top over that landing, so it leaves out the energy to get away again afterwards. The binding energy is the free atom's and the empty sheet's, less that of the deepest minimum that counts, which needn't lie on the path. A height is over the sheet's middle plane, as that lies about the atom. The solid metal is hcp Ti.", "empty_sheet": {"cell": "C60O6", "unstrained_lattice_constant_A": 2.455, "faces_are_alike": true, "widest_straight_channel_radius_to_the_nuclei_A": 2.83, "buckling_A": 0.0, "cell_moment_muB": {"r²SCAN+rVV10": 0.0, "HSE06+rVV10": 0.0, "rev-vdW-DF2": 0.0, "RPBE": 0.0}, "work_function_of_the_upper_face_eV": 4.06, "about": "This is the lowest form that was found from starts near the plain cut. One whose atoms have hopped to other sites could be lower.", "largest_move_as_the_opening_relaxed_A": 0.04}, "free_atom_moment_muB": {"r²SCAN+rVV10": 4.0, "HSE06+rVV10": 2.0, "rev-vdW-DF2": 3.47, "RPBE": 3.67}, "outcome": "From above the atom relaxes as far as it does from below, so no barrier was found on the way in. What holds it back is the depth of its minimum.", "energies": {"barrier_from_above_eV": {"r²SCAN+rVV10": 0.0}, "binding_energy_eV": {"r²SCAN+rVV10": 1.7, "HSE06+rVV10": 1.56, "rev-vdW-DF2": 1.73, "RPBE": 1.07}, "deepest_minimum_over_the_solid_metal_eV": {"r²SCAN+rVV10": 3.17}, "deepest_minimum_over_an_adatom_on_the_perfect_sheet_eV": {"r²SCAN+rVV10": -0.2, "HSE06+rVV10": -0.21, "rev-vdW-DF2": 0.03, "RPBE": 0.06}}, "agreement": {"binding_energy": "The 4 functionals span 0.66 eV (39% of r²SCAN+rVV10's value), and agree on the sign."}, "landing_from_above": {"height_A": 0.0, "nearest_neighbours_A": {"O": [2.18, 2.29]}, "guest_hirshfeld_moment_muB": 2.76, "guest_bader_charge_e": 0.96, "largest_move_of_a_sheet_atom_A": 0.03, "cell_moment_muB": {"r²SCAN+rVV10": 2.93, "HSE06+rVV10": 3.0, "rev-vdW-DF2": 2.99, "RPBE": 2.95}, "work_function_of_the_upper_face_eV": 3.24}, "lower_minimum_with_an_atom_of_the_sheet_out_of_its_place": {"under_the_deepest_that_counts_eV": 3.61, "height_A": 0.68, "from_the_axis_A": 1.9, "nearest_neighbours_A": {"O": [1.61], "C": [2.08, 2.08]}, "sheet_bonds_opened": ["C–O from 1.39 to 2.91 Å", "C–O from 1.39 to 2.91 Å"]}, "structures": {"about": "Cartesian positions in Å, from r²SCAN+rVV10, of the guest and of 24 of the sheet's atoms about its way.", "cell": [[14.728, 0.0, 0.0], [-7.364, 12.755, 0.0], [0.0, 0.0, 14.0]], "empty": ["C -1.21 3.51 0.00", "O 0.00 2.83 0.00", "C 2.43 -2.80 0.00", "C 3.66 -3.53 0.00", "O 2.45 -1.41 0.00", "O 2.45 1.41 0.00", "C 3.64 0.70 0.00", "C 1.21 3.51 0.00", "C 2.43 2.80 0.00", "C 3.64 -0.70 0.00", "C -3.66 -3.53 0.00", "C -4.89 -1.40 0.00", "C -4.89 1.40 0.00", "C -3.64 0.70 0.00", "C -1.23 -4.93 0.00", "C -2.43 -2.80 0.00", "C -1.21 -3.51 0.00", "C -3.64 -0.70 0.00", "O -2.45 -1.41 0.00", "O -2.45 1.41 0.00", "C -2.43 2.80 0.00", "C 1.23 -4.93 0.00", "O 0.00 -2.83 0.00", "C 1.21 -3.51 0.00"], "landing_from_above": ["Ti -0.28 -0.63 0.00", "C -1.21 3.51 0.00", "O 0.00 2.81 0.00", "C 2.44 -2.81 0.00", "C 3.67 -3.53 0.00", "O 2.43 -1.40 0.00", "O 2.44 1.41 -0.01", "C 3.65 0.71 0.00", "C 1.22 3.51 0.00", "C 2.43 2.81 0.00", "C 3.65 -0.69 0.00", "C -3.67 -3.53 -0.01", "C -4.89 -1.41 0.00", "C -4.89 1.41 0.00", "C -3.65 0.70 0.00", "C -1.23 -4.94 0.00", "C -2.44 -2.83 -0.01", "C -1.24 -3.52 0.00", "C -3.66 -0.69 0.00", "O -2.43 -1.41 -0.01", "O -2.43 1.40 0.01", "C -2.42 2.81 0.01", "C 1.23 -4.94 0.01", "O 0.00 -2.79 0.00", "C 1.24 -3.51 0.01"]}, "run_times": ["relaxation with r²SCAN+rVV10 in our DFT code (2 atoms): 4 s on 8 vCPUs (AMD EPYC).", "starting structures, relaxed by the learned potential PET-MAD-S 1.6 (66 atoms): 47 s on 4 vCPUs (AMD EPYC).", "r²SCAN+rVV10 relaxations in our DFT code, with searches for lower electronic states, 9 runs (66 to 67 atoms): 65 to 1,591 s each on 16 vCPUs (AMD EPYC, Intel Xeon).", "a search for resting places and paths, by the learned potential PET-MAD-S 1.6 (67 atoms): 159 s on 8 vCPUs (Intel Xeon).", "single points in our DFT code, with searches for lower electronic states, by r²SCAN+rVV10, rev-vdW-DF2, RPBE, 3 runs (1 to 67 atoms): 205 to 1,603 s each on 16 vCPUs (AMD EPYC, Intel Xeon).", "HSE06+rVV10 single point in our DFT code, started from r²SCAN+rVV10's, with searches for lower electronic states (67 atoms): 3,235 s on 16 vCPUs (Intel Xeon).", "HSE06+rVV10 single point in our DFT code, started from r²SCAN+rVV10's, with searches for lower electronic states, 2 runs (1 to 66 atoms): 24 to 30 s each on one H200.", "r²SCAN+rVV10 single points of the free atom in our DFT code, from 2 starts of its spin, with searches for lower electronic states (1 atoms): 177 s on 8 vCPUs (Intel Xeon).", "rev-vdW-DF2 single points of the free atom in our DFT code, from 2 starts of its spin, with searches for lower electronic states (1 atoms): 237 s on 8 vCPUs (Intel Xeon).", "RPBE single points of the free atom in our DFT code, from 2 starts of its spin, with searches for lower electronic states (1 atoms): 212 s on 8 vCPUs (Intel Xeon).", "HSE06+rVV10 single points of the free atom in our DFT code, from 2 starts of its spin, with searches for lower electronic states (1 atoms): 242 s on 8 vCPUs (AMD EPYC).", "r²SCAN+rVV10 relaxation of the solid metal in our DFT code (2 atoms): 27 s on 8 vCPUs (AMD EPYC)."]}